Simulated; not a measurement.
{"formula": "CsTlSiSe3", "space_group": "P-1", "property": "refractive index and optical absorption", "method": {"name": "r²SCAN+rVV10 by independent particles, moved to HSE06's gap, without excitons, local fields, phonons or spin–orbit coupling", "program": "dft", "known_error": "In our tests on 54 crystals with direct gaps over 1.2 eV, it missed the refractive index measured below the gap by 3% on average, while Abbe numbers were about a quarter too high, and absorption near the edge was often only half the measured."}, "notes": ["If p, d or f levels of Tl form a band edge, spin–orbit coupling mixes them, which can brighten a weak or forbidden transition, though not one that parity forbids, and can shrink the spread between polarisations.", "The onsets share the error of HSE06's gap. In our tests on 150 semiconductors to which it gave 1 to 4 eV, HSE06 missed the measured gap by 0.3 eV on average, and was up to about 1 eV too narrow in ionic ones.", "Coordinates of k are in the reciprocal axes of the conventional cell.", "The remaining notes are on the crystal's structure and ground state.", "The gap in r²SCAN+rVV10 is typically 20 to 30% too narrow, by our tests."], "caution": "Some of these results are doubtful; see the notes after them.", "values": {"refractive_index_at_long_wavelengths": 2.34, "electronic_permittivity": 5.49, "refractive_index_at_589_nm": 2.52, "refractive_index_at_589_nm_by_polarisation": {"at 11° from a": 2.42, "at 39° from b": 2.45, "at 27° from c": 2.67}, "birefringence_at_long_wavelengths": 0.202, "birefringence_at_589_nm": 0.249, "abbe_number": 9.1, "onset_of_direct_absorption_at_1_per_μm_eV": 2.95, "onset_above_band_gap_eV": 0.34, "onset_of_direct_absorption_at_10_per_μm_eV": 3.21, "direct_absorption_at_589_nm_per_μm": 0, "efficiency_of_an_ideal_solar_cell_0.5_μm_thick_by_direct_absorption_percent": 4.5}, "structure": {"cell": {"a": 7.126, "b": 7.424, "c": 8.843, "alpha": 75.1, "beta": 66.57, "gamma": 66.15}, "sites": [["Cs", "2i", 0.2273, 0.421, 0.1723], ["Tl", "2i", 0.3992, 0.8173, 0.387], ["Si", "2i", 0.1192, 0.9526, 0.8138], ["Se", "2i", 0.1487, 0.1788, 0.5924], ["Se", "2i", 0.2414, 0.9882, 0.0105], ["Se", "2i", 0.2806, 0.6423, 0.7465]], "relaxed_in": "r²SCAN+rVV10", "starting_structure": "a calculated one from the Open Quantum Materials Database"}, "ground_state": {"method": "r²SCAN+rVV10", "program": "dft", "energy_above_hull_meV_per_atom": 0, "magnetic_order": "none"}, "notes_on_the_results": {"notes": ["Every transition is moved up by 0.39 eV, which makes the least direct gap 2.88 eV, as in HSE06. The band gap in HSE06 is 2.61 eV, and without phonons nothing is absorbed between the two.", "The transition across r²SCAN+rVV10's least direct gap, at the zone-boundary point k = (0.5, 0.5, 0.5), is forbidden or nearly so: its Kane energy 2|p|²/m is under 0.01 eV. The first transition at that point whose mean Kane energy is 1 eV or more lies 0.33 eV higher.", "Some polarisation reaches 1 per μm at 2.94 eV, and at 3.05 eV all of them do, a spread of 0.11 eV. The first polarisation lies at 47° from c and the last at 31° from b, 80° apart.", "Up to 10 eV, the mean ε₂, smoothed by 0.1 eV, has peaks of 7.1 at 4.6 eV and 7.6 at 7.0 eV.", "Sunlight (AM1.5G) offers 4.9 mA/cm² above the band gap of 2.61 eV, of which a film 500 nm thick on a mirror, with no reflection at its front, absorbs 2.1 by direct transitions. With only the radiative loss of a perfect absorber with that gap, a film's efficiency would be 4.5%.", "Spin–orbit coupling, which is left out, narrows the least direct gap by 0.13 eV, and may move the onsets by as much."]}, "run_times": {"this_property": ["HSE06 single point with band energies (12 atoms, 36 k-points, bands at 7 k-points): 25 s on 32 vCPUs (Intel Xeon).", "r²SCAN+rVV10 single point with independent-particle optics (12 atoms, 48 k-points, 142 bands, k·p interpolation between the k-points): 35 s on 16 vCPUs (Intel Xeon).", "r²SCAN+rVV10 single point with independent-particle optics (12 atoms, 48 k-points, 1 k-point for the optics, 24 empty bands): 22 s on 16 vCPUs (Intel Xeon).", "Together these used 29 vCPU-minutes."]}}